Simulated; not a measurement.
{"series": "Hf0.5Zr0.5O2 with 2 X on cation sites and 2 F on anion sites, in a cell of 32 formula units, stress-free", "what_changes": "the element X", "about": "These values are gathered from the members' own records, and the series may have further members that aren't given here. A pair of members is compared in the methods that have both. The methods disagree on it if two put it in opposite orders, each by more than any stated margin, and it's otherwise too close to tell if one is within that margin. Signs are counted likewise. A percentage is null where the mean size is within the margin. Agreement between methods doesn't show that they're right.", "quantities": [{"quantity": "the monoclinic (P2₁/c) phase's energy over the polar phase's, in meV per formula unit", "methods_and_checks": ["DFT, from structures that the learned potential PET-MAD proposed. Each semilocal functional has its own relaxations, and any other method is a single point on those of r²SCAN+rVV10. The nearest checks against measurements follow, for r²SCAN+rVV10. The tetragonal phase's energy over the monoclinic's at 0 K, against the heats of that change in hot HfO2 and ZrO2: 28% too high on 2 values (mark 30%); the change is 98% off. This missed our marks. Whether the dopants with which one lab found a high remanent polarisation (Y, La, Sr, Ba, Nd, Sm and Er) favour polar over monoclinic HfO2, at 6.25%, more than those with a low one (Al, Ga, In, Mg, Co and Ni): 42 of 42 pairs go the right way. This met our marks. The order within either group wasn't tested. Which way HfO2's phases move with more Y, Sr, Ba, Mg or Ce, against experiment: 5 of 6 go the right way. This met our marks. The wrong one is Mg's."], "members": [{"member": "Al", "r²SCAN+rVV10": -37.7, "r²SCAN": -53.4, "PBEsol": -54.7, "LDA": -43.6, "HSE06": -65.5}, {"member": "Ga", "r²SCAN+rVV10": -31.8, "r²SCAN": -48.3, "PBEsol": -48.1, "LDA": -35.0, "HSE06": -59.1}, {"member": "Sc", "r²SCAN+rVV10": -37.0, "r²SCAN": -53.6, "PBEsol": -54.4, "LDA": -42.4, "HSE06": -64.4}, {"member": "Y", "r²SCAN+rVV10": -30.0, "r²SCAN": -47.0, "PBEsol": -48.2, "LDA": -35.2, "HSE06": -58.7}, {"member": "La", "r²SCAN+rVV10": -20.5, "r²SCAN": -37.6, "PBEsol": -38.4, "LDA": -24.7, "HSE06": -49.0}, {"member": "Gd", "r²SCAN+rVV10": -28.6, "PBEsol": -46.8, "LDA": -33.7, "HSE06": -57.1}]}, {"quantity": "the tetragonal (P4₂/nmc) phase's energy over the polar phase's, in meV per formula unit", "methods_and_checks": ["DFT, from structures that the learned potential PET-MAD proposed. Each semilocal functional has its own relaxations, and any other method is a single point on those of r²SCAN+rVV10. The nearest checks against measurements follow, for r²SCAN+rVV10. The tetragonal phase's energy over the monoclinic's at 0 K, against the heats of that change in hot HfO2 and ZrO2: 28% too high on 2 values (mark 30%); the change is 98% off. This missed our marks. Whether the dopants with which one lab found a high remanent polarisation (Y, La, Sr, Ba, Nd, Sm and Er) favour polar over monoclinic HfO2, at 6.25%, more than those with a low one (Al, Ga, In, Mg, Co and Ni): 42 of 42 pairs go the right way. This met our marks. The order within either group wasn't tested. Which way HfO2's phases move with more Y, Sr, Ba, Mg or Ce, against experiment: 5 of 6 go the right way. This met our marks. The wrong one is Mg's."], "members": [{"member": "Al", "note": "Its own record lists a doubt. Of the Hf and Zr that could have eight bonds in the tetragonal cell, fewer keep them in r²SCAN (47%) than in r²SCAN+rVV10 (80%). So that cell has distorted there, and part of the difference between the functionals is one of structure.", "r²SCAN+rVV10": 22.9, "PBEsol": 22.4, "LDA": 13.1, "HSE06": 23.2}, {"member": "Ga", "r²SCAN+rVV10": 29.2, "r²SCAN": 29.9, "PBEsol": 29.0, "LDA": 22.1, "HSE06": 30.4}, {"member": "Sc", "r²SCAN+rVV10": 57.4, "r²SCAN": 58.7, "PBEsol": 53.3, "LDA": 43.6, "HSE06": 56.6}, {"member": "Y", "note": "Its own record lists a doubt. Of the Hf and Zr that could have eight bonds in the tetragonal cell, fewer keep them in r²SCAN (57%) than in r²SCAN+rVV10 (87%). So that cell has distorted there, and part of the difference between the functionals is one of structure.", "r²SCAN+rVV10": 48.6, "PBEsol": 45.1, "LDA": 33.7, "HSE06": 49.6}, {"member": "La", "note": "Its own record lists a doubt. Of the Hf and Zr that could have eight bonds in the tetragonal cell, fewer keep them in r²SCAN (40%) than in r²SCAN+rVV10 (83%). So that cell has distorted there, and part of the difference between the functionals is one of structure.", "r²SCAN+rVV10": 41.5, "PBEsol": 37.1, "LDA": 25.4, "HSE06": 42.7}, {"member": "Gd", "note": "Its own record lists a doubt. Of the Hf and Zr that could have eight bonds in the tetragonal cell, fewer keep them in r²SCAN (50%) than in r²SCAN+rVV10 (87%). So that cell has distorted there, and part of the difference between the functionals is one of structure.", "r²SCAN+rVV10": 45.1, "PBEsol": 41.8, "LDA": 30.7, "HSE06": 45.5}]}, {"quantity": "the polar phase's gap, in eV", "methods_and_checks": ["DFT, from structures that the learned potential PET-MAD proposed. Each semilocal functional has its own relaxations, and any other method is a single point on those of r²SCAN+rVV10. The gap counts a defect's level. The nearest checks against measurements follow. The HSE06 gap, against a film of Hf0.5Zr0.5O2: 6% too high on 1 value (mark 10%). This met our marks."], "members": [{"member": "Al", "r²SCAN+rVV10": 4.61, "r²SCAN": 4.62, "PBEsol": 4.07, "LDA": 4.08, "HSE06": 5.75}, {"member": "Ga", "r²SCAN+rVV10": 4.56, "r²SCAN": 4.58, "PBEsol": 4.01, "LDA": 4.01, "HSE06": 5.71}, {"member": "Sc", "r²SCAN+rVV10": 4.54, "r²SCAN": 4.54, "PBEsol": 4.0, "LDA": 4.02, "HSE06": 5.69}, {"member": "Y", "r²SCAN+rVV10": 4.58, "r²SCAN": 4.58, "PBEsol": 4.03, "LDA": 4.05, "HSE06": 5.71}, {"member": "La", "r²SCAN+rVV10": 4.53, "r²SCAN": 4.54, "PBEsol": 3.99, "LDA": 4.0, "HSE06": 5.67}, {"member": "Gd", "r²SCAN+rVV10": 4.57, "r²SCAN": 4.57, "PBEsol": 4.03, "LDA": 4.05, "HSE06": 5.71}], "agreement": {"margin": 0.03, "all methods": {"on_each_member's_sign": {"agree": 6, "disagree": 0}, "on_each_pair's_order": {"agree": 4, "disagree": 0, "too_close_to_tell": 11}}, "r²SCAN against r²SCAN+rVV10": {"on_each_member's_sign": {"agree": 6, "disagree": 0}, "on_each_pair's_order": {"agree": 6, "disagree": 0, "too_close_to_tell": 9}, "mean_difference": 0.00667, "mean_absolute_difference_as_percent_of_the_mean_size": 0.1, "mean_absolute_difference_in_changes_between_members_as_percent_of_their_mean_size": 26.4}, "PBEsol against r²SCAN+rVV10": {"on_each_member's_sign": {"agree": 6, "disagree": 0}, "on_each_pair's_order": {"agree": 6, "disagree": 0, "too_close_to_tell": 9}, "mean_difference": -0.543, "mean_absolute_difference_as_percent_of_the_mean_size": 11.9, "mean_absolute_difference_in_changes_between_members_as_percent_of_their_mean_size": 15.1}, "LDA against r²SCAN+rVV10": {"on_each_member's_sign": {"agree": 6, "disagree": 0}, "on_each_pair's_order": {"agree": 5, "disagree": 0, "too_close_to_tell": 10}, "mean_difference": -0.53, "mean_absolute_difference_as_percent_of_the_mean_size": 11.6, "mean_absolute_difference_in_changes_between_members_as_percent_of_their_mean_size": 34.0}, "HSE06 against r²SCAN+rVV10": {"on_each_member's_sign": {"agree": 6, "disagree": 0}, "on_each_pair's_order": {"agree": 6, "disagree": 0, "too_close_to_tell": 9}, "mean_difference": 1.14, "mean_absolute_difference_as_percent_of_the_mean_size": 25.0, "mean_absolute_difference_in_changes_between_members_as_percent_of_their_mean_size": 24.5}}}, {"quantity": "the barrier to uniform reversal by the tetragonal structure, in meV per formula unit", "methods_and_checks": ["DFT, from structures that the learned potential PET-MAD proposed. Each semilocal functional has its own relaxations, and any other method is a single point on those of r²SCAN+rVV10. A barrier is its top over the starting state, so it leaves out the larger climb from any lower structure on the way. Barriers have no measured values. The nearest checks against measurements follow, for r²SCAN+rVV10. The steepest slope of a uniform reversal's energy against its polarisation, on the route where it's least, against the coercive fields along c of (111) HfO2 films with Ce, Y or Zr: 7.7 times as large on 5 values (mark 50%). This missed our marks. Films switch by nuclei and moving walls."], "members": [{"member": "Al", "r²SCAN+rVV10": 58.8, "r²SCAN": 56.6, "PBEsol": 56.5, "LDA": 56.1, "HSE06": 56.3}, {"member": "Ga", "r²SCAN+rVV10": 50.9, "r²SCAN": 48.3, "PBEsol": 49.7, "LDA": 49.7, "HSE06": 48.2}, {"member": "Sc", "r²SCAN+rVV10": 66.0, "r²SCAN": 70.6, "PBEsol": 61.8, "LDA": 58.6, "HSE06": 62.7}, {"member": "Y", "r²SCAN+rVV10": 60.8, "r²SCAN": 59.3, "PBEsol": 57.5, "LDA": 55.5, "HSE06": 58.2}, {"member": "La", "r²SCAN+rVV10": 51.3, "r²SCAN": 50.8, "PBEsol": 47.5, "LDA": 46.0, "HSE06": 48.8}, {"member": "Gd", "r²SCAN+rVV10": 59.6, "r²SCAN": 57.2, "PBEsol": 56.3, "LDA": 54.6, "HSE06": 56.7}], "agreement": {"margin": 2.0, "all methods": {"on_each_member's_sign": {"agree": 6, "disagree": 0}, "on_each_pair's_order": {"agree": 11, "disagree": 1, "too_close_to_tell": 3}}, "r²SCAN against r²SCAN+rVV10": {"on_each_member's_sign": {"agree": 6, "disagree": 0}, "on_each_pair's_order": {"agree": 11, "disagree": 0, "too_close_to_tell": 4}, "mean_difference": -0.767, "mean_absolute_difference_as_percent_of_the_mean_size": 4.0, "mean_absolute_difference_in_changes_between_members_as_percent_of_their_mean_size": 40.5}, "PBEsol against r²SCAN+rVV10": {"on_each_member's_sign": {"agree": 6, "disagree": 0}, "on_each_pair's_order": {"agree": 11, "disagree": 0, "too_close_to_tell": 4}, "mean_difference": -3.02, "mean_absolute_difference_as_percent_of_the_mean_size": 5.2, "mean_absolute_difference_in_changes_between_members_as_percent_of_their_mean_size": 18.6}, "LDA against r²SCAN+rVV10": {"on_each_member's_sign": {"agree": 6, "disagree": 0}, "on_each_pair's_order": {"agree": 11, "disagree": 0, "too_close_to_tell": 4}, "mean_difference": -4.48, "mean_absolute_difference_as_percent_of_the_mean_size": 7.7, "mean_absolute_difference_in_changes_between_members_as_percent_of_their_mean_size": 37.3}, "HSE06 against r²SCAN+rVV10": {"on_each_member's_sign": {"agree": 6, "disagree": 0}, "on_each_pair's_order": {"agree": 11, "disagree": 0, "too_close_to_tell": 4}, "mean_difference": -2.75, "mean_absolute_difference_as_percent_of_the_mean_size": 4.7, "mean_absolute_difference_in_changes_between_members_as_percent_of_their_mean_size": 5.1}}}, {"quantity": "the barrier to uniform reversal across the cation planes, in meV per formula unit", "methods_and_checks": ["DFT, from structures that the learned potential PET-MAD proposed. Each semilocal functional has its own relaxations, and any other method is a single point on those of r²SCAN+rVV10. A barrier is its top over the starting state, so it leaves out the larger climb from any lower structure on the way. Barriers have no measured values. The nearest checks against measurements follow, for r²SCAN+rVV10. The steepest slope of a uniform reversal's energy against its polarisation, on the route where it's least, against the coercive fields along c of (111) HfO2 films with Ce, Y or Zr: 7.7 times as large on 5 values (mark 50%). This missed our marks. Films switch by nuclei and moving walls."], "members": [{"member": "Al", "r²SCAN+rVV10": 138.4, "r²SCAN": 153.4, "PBEsol": 139.3, "LDA": 133.3, "HSE06": 170.0}, {"member": "Ga", "r²SCAN+rVV10": 133.8, "r²SCAN": 147.7, "PBEsol": 136.8, "LDA": 132.5, "HSE06": 165.7}, {"member": "Sc", "r²SCAN+rVV10": 140.1, "r²SCAN": 151.7, "PBEsol": 143.1, "LDA": 141.2, "HSE06": 169.9}, {"member": "Y", "r²SCAN+rVV10": 141.2, "r²SCAN": 153.0, "PBEsol": 145.5, "LDA": 143.6, "HSE06": 172.1}, {"member": "La", "r²SCAN+rVV10": 147.7, "r²SCAN": 158.6, "PBEsol": 149.5, "LDA": 148.7, "HSE06": 177.0}, {"member": "Gd", "r²SCAN+rVV10": 138.7, "r²SCAN": 150.5, "PBEsol": 143.2, "LDA": 138.4, "HSE06": 169.7}], "agreement": {"margin": 2.0, "all methods": {"on_each_member's_sign": {"agree": 6, "disagree": 0}, "on_each_pair's_order": {"agree": 9, "disagree": 1, "too_close_to_tell": 5}}, "r²SCAN against r²SCAN+rVV10": {"on_each_member's_sign": {"agree": 6, "disagree": 0}, "on_each_pair's_order": {"agree": 10, "disagree": 0, "too_close_to_tell": 5}, "mean_difference": 12.5, "mean_absolute_difference_as_percent_of_the_mean_size": 8.9, "mean_absolute_difference_in_changes_between_members_as_percent_of_their_mean_size": 34.6}, "PBEsol against r²SCAN+rVV10": {"on_each_member's_sign": {"agree": 6, "disagree": 0}, "on_each_pair's_order": {"agree": 11, "disagree": 0, "too_close_to_tell": 4}, "mean_difference": 2.92, "mean_absolute_difference_as_percent_of_the_mean_size": 2.1, "mean_absolute_difference_in_changes_between_members_as_percent_of_their_mean_size": 32.2}, "LDA against r²SCAN+rVV10": {"on_each_member's_sign": {"agree": 6, "disagree": 0}, "on_each_pair's_order": {"agree": 10, "disagree": 0, "too_close_to_tell": 5}, "mean_difference": -0.367, "mean_absolute_difference_as_percent_of_the_mean_size": 1.3, "mean_absolute_difference_in_changes_between_members_as_percent_of_their_mean_size": 58.0}, "HSE06 against r²SCAN+rVV10": {"on_each_member's_sign": {"agree": 6, "disagree": 0}, "on_each_pair's_order": {"agree": 11, "disagree": 0, "too_close_to_tell": 4}, "mean_difference": 30.8, "mean_absolute_difference_as_percent_of_the_mean_size": 22.0, "mean_absolute_difference_in_changes_between_members_as_percent_of_their_mean_size": 23.3}}}, {"quantity": "the barrier on the lowest free path found, in meV per formula unit", "methods_and_checks": ["DFT, from structures that the learned potential PET-MAD proposed. Each semilocal functional has its own relaxations, and any other method is a single point on those of r²SCAN+rVV10. A barrier is its top over the starting state, so it leaves out the larger climb from any lower structure on the way. On a free path the rows of atoms needn't reverse in step, so its barrier depends on the cell's size. The main method is r²SCAN+rVV10. The other methods have only the saddle that is highest in the main one. Barriers have no measured values. The nearest checks against measurements follow, for r²SCAN+rVV10. The steepest slope of a uniform reversal's energy against its polarisation, on the route where it's least, against the coercive fields along c of (111) HfO2 films with Ce, Y or Zr: 7.7 times as large on 5 values (mark 50%). This missed our marks. Films switch by nuclei and moving walls."], "members": [{"member": "Al", "r²SCAN": 44.2, "PBEsol": 44.7, "LDA": 43.2}, {"member": "Ga", "r²SCAN+rVV10": 44.3, "r²SCAN": 42.2, "PBEsol": 42.9, "LDA": 42.7}, {"member": "Sc", "r²SCAN+rVV10": 49.7, "r²SCAN": 54.0, "PBEsol": 49.4, "LDA": 49.1, "HSE06": 59.8}, {"member": "Y", "r²SCAN+rVV10": 47.6, "r²SCAN": 52.0, "PBEsol": 47.8, "LDA": 47.1, "HSE06": 57.9}, {"member": "La", "note": "Its own record lists a doubt. r²SCAN+rVV10 found no saddle near the free path's top, which was only relaxed across PET-MAD's path, and wasn't relaxed in other functionals. The free path's top lies at 2.04 eV a cell in PET-MAD and 1.39 in r²SCAN+rVV10, where an atom has moved 0.60 Å from the path. So the search is a poor guide here, and it wasn't tested that this saddle still joins the two states.", "r²SCAN+rVV10": 43.4, "HSE06": 42.0}, {"member": "Gd", "r²SCAN+rVV10": 46.2, "r²SCAN": 51.0, "PBEsol": 47.0, "LDA": 46.0, "HSE06": 57.4}]}, {"quantity": "the polarisation that reverses by the tetragonal structure, in μC/cm²", "methods_and_checks": ["DFT, from structures that the learned potential PET-MAD proposed. Each semilocal functional has its own relaxations, and any other method is a single point on those of r²SCAN+rVV10. The nearest checks against measurements follow, for r²SCAN+rVV10. The polarisation by the tetragonal route, against spontaneous ones inferred from Y-doped HfO2 films: 12% off on 3 values (mark 20%). This met our marks. That polarisation, against √3 times the remanent one of (111) HfO2 films with Ce, Y or Zr: 2.1 times as large on 5 values (mark 20%); the changes are 46% off; 2 of 2 go the right way. This missed our marks. A remanent value counts only the part of a film that is polar and switches."], "members": [{"member": "Al", "r²SCAN+rVV10": 47.5, "r²SCAN": 45.1, "PBEsol": 48.4, "LDA": 51.2}, {"member": "Ga", "r²SCAN+rVV10": 46.1, "PBEsol": 46.9, "LDA": 49.6}, {"member": "Sc", "r²SCAN+rVV10": 51.1, "r²SCAN": 49.5, "PBEsol": 51.8, "LDA": 53.8}, {"member": "Y", "r²SCAN+rVV10": 50.1, "r²SCAN": 48.3, "PBEsol": 50.7, "LDA": 52.7}, {"member": "La", "r²SCAN+rVV10": 48.2, "r²SCAN": 46.3, "PBEsol": 48.6, "LDA": 50.5}, {"member": "Gd", "r²SCAN+rVV10": 50.2, "r²SCAN": 48.2, "PBEsol": 50.5, "LDA": 52.5}]}, {"quantity": "the polarisation that reverses across the cation planes, in μC/cm²", "methods_and_checks": ["DFT, from structures that the learned potential PET-MAD proposed. Each semilocal functional has its own relaxations, and any other method is a single point on those of r²SCAN+rVV10. The nearest checks against measurements follow, for r²SCAN+rVV10. The polarisation by the tetragonal route, against spontaneous ones inferred from Y-doped HfO2 films: 12% off on 3 values (mark 20%). This met our marks. That polarisation, against √3 times the remanent one of (111) HfO2 films with Ce, Y or Zr: 2.1 times as large on 5 values (mark 20%); the changes are 46% off; 2 of 2 go the right way. This missed our marks. A remanent value counts only the part of a film that is polar and switches."], "members": [{"member": "Al", "r²SCAN+rVV10": 71.8, "r²SCAN": 73.4, "PBEsol": 71.2, "LDA": 70.5}, {"member": "Ga", "r²SCAN+rVV10": 70.7, "r²SCAN": 72.3, "PBEsol": 70.1, "LDA": 69.6}, {"member": "Sc", "r²SCAN+rVV10": 65.6, "r²SCAN": 66.7, "PBEsol": 65.3, "LDA": 65.2}, {"member": "Y", "r²SCAN+rVV10": 65.2, "r²SCAN": 66.4, "PBEsol": 65.0, "LDA": 64.9}, {"member": "La", "r²SCAN+rVV10": 66.6, "r²SCAN": 67.9, "PBEsol": 66.7, "LDA": 66.6}, {"member": "Gd", "r²SCAN+rVV10": 64.9, "r²SCAN": 66.3, "PBEsol": 64.9, "LDA": 64.8}], "agreement": {"margin": 0.3, "all methods": {"on_each_member's_sign": {"agree": 6, "disagree": 0}, "on_each_pair's_order": {"agree": 13, "disagree": 0, "too_close_to_tell": 2}}, "r²SCAN against r²SCAN+rVV10": {"on_each_member's_sign": {"agree": 6, "disagree": 0}, "on_each_pair's_order": {"agree": 13, "disagree": 0, "too_close_to_tell": 2}, "mean_difference": 1.37, "mean_absolute_difference_as_percent_of_the_mean_size": 2.0, "mean_absolute_difference_in_changes_between_members_as_percent_of_their_mean_size": 7.3}, "PBEsol against r²SCAN+rVV10": {"on_each_member's_sign": {"agree": 6, "disagree": 0}, "on_each_pair's_order": {"agree": 13, "disagree": 0, "too_close_to_tell": 2}, "mean_difference": -0.267, "mean_absolute_difference_as_percent_of_the_mean_size": 0.4, "mean_absolute_difference_in_changes_between_members_as_percent_of_their_mean_size": 10.4}, "LDA against r²SCAN+rVV10": {"on_each_member's_sign": {"agree": 6, "disagree": 0}, "on_each_pair's_order": {"agree": 13, "disagree": 0, "too_close_to_tell": 2}, "mean_difference": -0.533, "mean_absolute_difference_as_percent_of_the_mean_size": 0.8, "mean_absolute_difference_in_changes_between_members_as_percent_of_their_mean_size": 18.5}}}]}